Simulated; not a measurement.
{"formula": "Cu2O(SeO4)", "space_group": "C2/c", "property": "altermagnetism and spin splitting", "method": {"name": "r²SCAN+U (U = 3 eV on Cu)", "program": "dft", "known_error": "Its classing of a given order agreed with a second analysis for all 137 antiferromagnets in our tests, and r²SCAN overstated the largest splitting by 40% in the one metal that we set against photoemission (Yang et al., arXiv:2405.12575)."}, "notes": ["The remaining notes are on the crystal's structure and ground state.", "In our tests on ten oxides and oxychlorides of divalent Cu, the gap in r²SCAN with a U missed measured ones by 0.4 eV on average, and was from 1.0 too narrow to 0.4 too wide.", "r²SCAN+U can choose the wrong magnetic order, or give one to a crystal that really has none."], "caution": "The crystal's structure or ground state is in some doubt; see the notes after the results.", "structure": {"cell": {"a": 7.892, "b": 8.032, "c": 6.898, "beta": 121.83}, "sites": [["Cu", "4a", 0, 0, 0], ["Cu", "4c", 0.25, 0.25, 0], ["Se", "4e", 0, 0.355, 0.25], ["O", "4e", 0, 0.8724, 0.25], ["O", "8f", 0.1021, 0.222, 0.1543], ["O", "8f", 0.1783, 0.4678, 0.4473]], "relaxed_in": "r²SCAN+U (U = 3 eV on Cu)", "starting_structure": "a calculated one from the Alexandria database"}, "values": {"is_altermagnet": true, "largest_spin_moment_within_a_sphere_μB": 0.69, "wave_type": "d", "mean_splitting_in_the_top_1_eV_of_filled_states_eV": 0.074, "mean_splitting_in_the_bottom_1_eV_of_empty_states_eV": 0.088, "largest_splitting_in_those_filled_states_eV": 0.38, "is_clearly_below_other_sorts_of_order": true, "best_other_order_less_best_altermagnet_meV_per_magnetic_atom": 1.5}, "ground_state": {"method": "r²SCAN+U", "program": "dft", "energy_above_hull_meV_per_atom": 63, "magnetic_order": "antiferromagnetic"}, "notes_on_the_results": {"notes": ["In the calculated order, spins are parallel out to 2.82 Å, and opposed in all of the Cu1–Cu1 pairs at 3.45 Å and in all of the Cu1–Cu2 pairs at 3.56 Å. An element's sites are numbered as they come in the structure. The real crystal's pattern can be another.", "It is an altermagnet, of d-wave type. No translation or inversion takes one spin's atoms to the other's, but a twofold rotation does. So the two spins' bands are split, with a sign that changes across two surfaces through Γ. Of the orders that were searched, the best that isn't an altermagnet lies 1.5 meV per Cu higher. An order that alternates from cell to cell is no altermagnet. For each of the 5 distinct ways to double the cell, the one that is most like this order was also run, with no atom moved from this order's own relaxed structure. The lowest of those, which alternates across the (010) planes, lies 2.5 meV per Cu higher. The energy that is given for the best other order counts the lowest of the doubled cells too.", "The splittings leave out spin–orbit coupling, and are between each band and the same band of the other spin at its k-point. A mean splitting is over a mesh of 1,009 k-points that is skewed to keep off the planes where symmetry allows no splitting. The largest splitting found in the top 1 eV of the filled states is 0.38 eV, between −0.42 and −0.04 eV from the valence top, at a point near k = (0.32, 0.33, −0.58). Bands are paired in order of energy, which understates a splitting where they cross. Here k is in the reciprocal axes of the conventional cell.", "The remaining notes are on the crystal's structure and ground state.", "Another structure of this formula, one built by analogy with a form of Cu₂SO₅, in space group C2/m, lies 52 meV per atom below the crystal."]}, "run_times": {"this_property": ["r²SCAN+U single point with band energies, 2 runs (16 atoms, 240 k-points, bands at 252 k-points, spin-polarised): 60 to 73 s each on 16 vCPUs (Intel Xeon).", "r²SCAN+U single point, 6 runs (spin-polarised): from 17 s to 63 s (both of those: 32 atoms, 64 k-points) on 16 vCPUs, summing to 3.9 min.", "Together these used 97 vCPU-minutes."]}}